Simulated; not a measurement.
{"formula": "Ir4Pt", "space_group": "Immm", "property": "plasma frequency and Fermi velocity", "method": {"name": "r²SCAN", "program": "The DFT code and BoltzTraP2 26.3.1", "known_error": "In our tests on 28 metals, its plasma frequencies missed the measured ones by 13% in the median and were mostly too high, most of all in the magnets Fe and FeSn, at 1.7 and 2.6 times the measured."}, "notes": ["BoltzTraP2 interpolated the bands from 10728 irreducible k-points. The sums over the Fermi surface are at 300 K, without spin–orbit coupling. The plasma frequency is Drude's, unscreened. All electrons are taken to have one mean free path λ, which isn't calculated. Correlations that make electrons heavier are left out."], "values": {"plasma_frequency_eV": 8.24, "rms_fermi_velocity_1e5_m_per_s": 6.09, "resistivity_times_mean_free_path_1e-16_ohm_m2": 4.73, "lowest_plasma_frequency_eV": 7.6, "highest_plasma_frequency_eV": 8.91, "resistivity_times_mean_free_path_along_best_axis_1e-16_ohm_m2": 4.07, "resistivity_times_mean_free_path_along_worst_axis_1e-16_ohm_m2": 5.73}, "structure": {"cell": {"a": 2.732, "b": 3.856, "c": 13.677}, "sites": [["Ir", "4i", 0, 0, 0.2008], ["Ir", "4i", 0, 0, 0.3975], ["Pt", "2a", 0, 0, 0]], "relaxed_in": "r²SCAN", "starting_structure": "a calculated one from the Alexandria database"}, "ground_state": {"method": "r²SCAN", "program": "dft", "energy_above_hull_meV_per_atom": 45, "magnetic_order": "none"}, "notes_on_the_results": {"notes": ["The plasma frequency is 8.91 eV along a, 8.16 along b and 7.60 along c, with a root mean square of 8.24. On their own k-mesh, these sums have 1.01 states per eV and atom at the Fermi level.", "The resistivity times λ is 4.07 × 10⁻¹⁶ Ω m² along a, 4.68 along b and 5.73 along c, with a harmonic mean of 4.73."]}, "run_times": {"this_property": ["r²SCAN single point with band energies, 6 runs (5 atoms, 560 k-points): from 11 s (bands at 176 k-points) to 27 s (bands at 320 k-points) on 4 vCPUs, summing to 1.7 min.", "r²SCAN single point with band energies, 11 runs (5 atoms, 560 k-points): from 9 s (bands at 1,163 k-points) to 16 s (bands at 1,532 k-points) on 16 vCPUs (AMD EPYC), summing to 2.1 min.", "BoltzTraP2, band interpolation and Boltzmann transport, 3 runs (5 atoms, 9 bands): from 14 s (176 irreducible k-points) to 23 s (1,163 irreducible k-points) on 4 vCPUs (AMD EPYC), summing to 53 s.", "BoltzTraP2, band interpolation and Boltzmann transport, 2 runs (5 atoms, 9 bands): 50 s (3,591 irreducible k-points) and 9.3 min (10,728 irreducible k-points) on 32 vCPUs (AMD EPYC).", "Together these used 6.1 vCPU-hours."]}}